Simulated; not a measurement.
{"material": "amorphous Sn₇₁Zn₂₂Ga₇ oxide", "family": "amorphous oxide semiconductors", "design": {"base": "Sn", "second": "Zn", "second_percent": 22, "third": "Ga", "third_percent": 7, "fourth": null, "fourth_percent": 0}, "nominal_atomic_percent": {"Ga": 2.55, "O": 63.57, "Sn": 25.87, "Zn": 8.01}, "method": "One cell of this glass, which learned potentials quenched from the melt and DFT then relaxed. One cell's values scatter about the glass's. Springs kept the hot anions from pairing. So fast a quench leaves more disorder than a real glass has, and the composition may really crystallise or unmix. VASP then calculated the cells in r²SCAN+rVV10 at one k-point, without spin. A cell counts as relaxed if no force is over 0.15 eV/Å. A learned potential proposes how the ions follow a strain or a field, and directions in which it slides are pinned. That can leave one cell's modulus a fifth too high. The moduli are Voigt's averages, an upper bound. Neighbours are counted within 1.32 times the cation's usual distance to its three nearest anions, and their means are over the cations. The mean bond length averages each kind of bond's median. The formation energy is from the elements' crystals and molecules, whose runs had their own cutoff and k-meshes, with no correction. The electrons' responses are plain r²SCAN's. ε∞ is from our DFT code, by perturbation theory on a 3×3×3 mesh, with the cells as VASP had relaxed them. The ions' part of κ is VASP's, with Born charges from a finite field at one k-point. The spectrum is VASP's, of independent electrons on a 3×3×3 mesh, with the empty bands raised by HSE06's shift. Tauc's line is fitted where α is 30,000 to 200,000 per cm, and no gap is given where it ends well below the cells' lowest transitions. The index is at 633 nm, from our DFT code's ε∞, with that spectrum's dispersion.", "check_against_measurements": {"summary": "Against measurements on dense films and bulk glasses of oxides and oxynitrides, this method's mean error, and its root-mean-square error in a change, were: density 1% low and 5% (45 cases); Young's modulus 18% low and 21% (29 cases); index 1% high and 3% (34 cases); dielectric constant κ 3% low and 37% (76 cases); Tauc gap 13% low and 23% (31 cases, and 1 with no value). Over amorphous materials of all sorts, they were 1% high and 2% for 50 bond lengths, and 1% high and 13% for 53 coordination numbers. No formation energy or thermal conductivity was compared. Those cases had ε∞ from VASP's finite field at one k-point, so the index and κ with our DFT code's ε∞ haven't been compared with measurements.", "properties": {"density": {"bar": "met", "least_change_taken_as_resolved": "12%"}, "Young's modulus": {"bar": "missed, with an error in a change of 21% (23% among films), against a bar of 11% and 64% for predicting no change", "least_change_taken_as_resolved": "26%"}, "refractive index": {"bar": "missed, with an error in a change of 4.1% among films, against a bar of 3.5% and 19% for predicting no change", "least_change_taken_as_resolved": "7%"}, "dielectric constant κ": {"bar": "missed, with an error in a change of 37% (45% among films), against a bar of 15% and 90% for predicting no change", "least_change_taken_as_resolved": "57%"}, "mean bond length": {"bar": "missed, with an error in a change of 2.7% among films, against a bar of 2% and 22% for predicting no change", "least_change_taken_as_resolved": "4%"}, "mean coordination number": {"bar": "missed, with an error in a change of 13% (15% among films), against a bar of 10% and 69% for predicting no change", "least_change_taken_as_resolved": "17%"}}}, "atoms_in_the_cell": {"Ga": 2, "O": 63, "Sn": 26, "Zn": 8}, "density_g_per_cm3": 6.301, "youngs_modulus_gpa": 119.409, "mean_coordination": 5.444, "mean_bond_length_angstrom": 2.036, "formation_energy_ev_per_atom": -1.73, "static_dielectric_constant": 14.694, "refractive_index": 2.114, "bulk_modulus_gpa": 108.126, "shear_modulus_gpa": 45.37, "electronic_dielectric_constant": 4.239, "hse06_gap_between_levels_at_gamma_ev": 2.236, "failures": [], "structure_from_the_learned_potential": {"cubic_cell_side_angstrom": 10.792, "positions_angstrom": {"Ga": [[7.202, 8.25, 3.027], [1.974, 5.491, 4.453]], "O": [[7.566, 7.155, 4.497], [0.287, 1.73, 0.189], [6.237, 1.413, 4.91], [5.699, 6.003, 7.051], [5.517, 7.433, 3.148], [7.337, 4.068, 8.297], [6.873, 1.584, 8.139], [7.674, 8.058, 8.058], [4.487, 4.637, 9.212], [8.257, 2.632, 3.031], [4.759, 7.818, 8.974], [3.468, 1.204, 4.991], [9.591, 0.131, 7.036], [5.295, 8.318, 5.878], [4.604, 10.463, 7.122], [9.488, 5.272, 8.884], [1.302, 9.424, 5.261], [8.282, 1.31, 10.444], [5.119, 2.734, 2.775], [1.182, 5.903, 2.747], [0.365, 9.592, 0.968], [3.964, 5.676, 1.048], [9.8, 2.679, 8.537], [6.363, 9.755, 9.654], [2.949, 6.915, 6.569], [0.656, 6.294, 5.497], [9.995, 6.552, 0.883], [9.369, 5.111, 3.566], [3.615, 6.226, 4.094], [7.477, 8.019, 1.233], [9.867, 8.172, 3.413], [3.372, 3.074, 0.562], [2.538, 10.743, 10.191], [4.093, 9.77, 3.762], [2.168, 8.486, 2.761], [2.755, 3.802, 4.74], [6.698, 9.91, 3.639], [8.598, 2.875, 5.832], [0.089, 7.747, 8.654], [10.309, 10.251, 9.417], [7.065, 10.083, 6.384], [2.067, 5.644, 8.888], [6.013, 0.543, 1.362], [8.903, 4.196, 0.752], [9.984, 8.296, 6.214], [0.357, 2.978, 2.788], [8.714, 5.674, 6.427], [6.895, 6.325, 10.029], [4.554, 1.496, 9.344], [0.824, 1.13, 4.699], [6.338, 3.046, 10.527], [4.33, 3.082, 6.696], [6.03, 4.589, 4.713], [2.737, 0.546, 2.18], [2.039, 9.318, 8.035], [0.301, 3.474, 5.839], [8.792, 10.616, 2.014], [1.804, 1.576, 7.731], [6.609, 5.144, 1.892], [4.417, 8.608, 0.956], [0.848, 4.529, 0.167], [8.911, 0.604, 4.559], [1.573, 7.459, 0.159]], "Sn": [[4.771, 2.983, 4.706], [1.244, 7.968, 6.708], [3.879, 6.189, 8.113], [10.569, 4.625, 1.884], [9.525, 6.763, 4.838], [2.037, 2.343, 5.941], [8.434, 3.275, 9.91], [5.979, 8.008, 10.675], [5.163, 3.979, 1.232], [3.706, 7.24, 2.33], [9.962, 2.382, 4.244], [7.508, 6.082, 8.098], [5.33, 10.304, 5.198], [0.316, 6.131, 9.859], [5.899, 9.028, 7.715], [6.289, 0.903, 10.195], [5.538, 6.536, 4.988], [7.903, 1.075, 6.434], [7.394, 0.855, 2.954], [2.182, 1.525, 0.581], [2.26, 10.54, 3.955], [1.267, 9.17, 9.882], [9.812, 0.222, 0.453], [9.659, 4.056, 7.109], [0.441, 7.818, 1.99], [5.419, 3.082, 8.359]], "Zn": [[4.466, 10.341, 1.911], [7.507, 4.395, 3.424], [8.011, 6.048, 0.873], [10.157, 10.01, 5.192], [2.752, 4.736, 10.524], [3.214, 0.286, 8.294], [0.033, 1.021, 8.252], [9.33, 9.098, 7.941]]}}, "structure_relaxed_by_dft": {"cubic_cell_side_angstrom": 10.783, "positions_angstrom": {"Ga": [[7.218, 8.259, 3.016], [1.971, 5.483, 4.46]], "O": [[7.555, 7.152, 4.5], [0.271, 1.74, 0.218], [6.233, 1.419, 4.926], [5.694, 6.0, 7.043], [5.52, 7.434, 3.134], [7.332, 4.06, 8.29], [6.865, 1.577, 8.13], [7.665, 8.047, 8.05], [4.485, 4.63, 9.2], [8.253, 2.639, 3.027], [4.741, 7.807, 8.961], [3.475, 1.19, 4.981], [9.574, 0.138, 7.037], [5.274, 8.311, 5.877], [4.604, 10.465, 7.12], [9.487, 5.281, 8.872], [1.308, 9.417, 5.275], [8.279, 1.295, 10.423], [5.16, 2.717, 2.778], [1.176, 5.902, 2.747], [0.351, 9.573, 0.973], [3.98, 5.678, 1.047], [9.8, 2.685, 8.532], [6.354, 9.739, 9.645], [2.926, 6.878, 6.546], [0.639, 6.273, 5.503], [9.988, 6.551, 0.875], [9.369, 5.099, 3.575], [3.617, 6.217, 4.086], [7.479, 8.026, 1.212], [9.838, 8.161, 3.402], [3.377, 3.083, 0.587], [2.514, 10.753, 10.178], [4.09, 9.751, 3.757], [2.155, 8.485, 2.775], [2.759, 3.786, 4.716], [6.685, 9.914, 3.637], [8.597, 2.882, 5.836], [0.089, 7.738, 8.648], [10.308, 10.244, 9.41], [7.063, 10.064, 6.38], [2.061, 5.636, 8.867], [6.01, 0.537, 1.351], [8.906, 4.186, 0.749], [9.971, 8.293, 6.208], [0.363, 2.974, 2.792], [8.696, 5.666, 6.417], [6.88, 6.312, 10.015], [4.542, 1.496, 9.345], [0.823, 1.121, 4.677], [6.34, 3.042, 10.529], [4.325, 3.096, 6.692], [6.019, 4.588, 4.714], [2.725, 0.546, 2.175], [2.059, 9.288, 8.035], [0.312, 3.475, 5.837], [8.785, 10.622, 2.025], [1.803, 1.576, 7.708], [6.614, 5.144, 1.891], [4.397, 8.606, 0.947], [0.859, 4.518, 0.17], [8.9, 0.607, 4.555], [1.589, 7.448, 0.162]], "Sn": [[4.773, 2.977, 4.705], [1.235, 7.954, 6.71], [3.875, 6.178, 8.094], [10.563, 4.615, 1.88], [9.508, 6.761, 4.843], [2.034, 2.325, 5.912], [8.423, 3.265, 9.902], [5.96, 7.993, 10.666], [5.176, 3.975, 1.237], [3.702, 7.242, 2.33], [9.946, 2.385, 4.243], [7.502, 6.073, 8.088], [5.323, 10.296, 5.197], [0.322, 6.121, 9.851], [5.891, 9.02, 7.709], [6.283, 0.897, 10.179], [5.537, 6.538, 4.976], [7.89, 1.075, 6.423], [7.37, 0.871, 2.947], [2.175, 1.543, 0.585], [2.259, 10.513, 3.943], [1.268, 9.159, 9.878], [9.8, 0.217, 0.455], [9.658, 4.06, 7.105], [0.436, 7.806, 1.992], [5.412, 3.074, 8.352]], "Zn": [[4.462, 10.336, 1.903], [7.503, 4.403, 3.435], [8.009, 6.048, 0.866], [10.151, 10.014, 5.196], [2.767, 4.746, 10.514], [3.204, 0.284, 8.284], [0.034, 1.026, 8.246], [9.308, 9.097, 7.936]]}}, "run_times": ["r²SCAN response to a field in our DFT code, 4 runs (99 to 101 atoms): 29 to 33 s each on one H100."]}